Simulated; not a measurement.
{"formula": "KAgHg2Cl6", "space_group": "C2/c", "property": "electric field gradients and quadrupole couplings", "method": {"name": "r²SCAN+rVV10", "program": "dft", "known_error": "These runs use's own PAW data, which differ from the ground state's."}, "notes": ["The gradients are for atoms at rest. Vzz is the tensor's principal value of largest size. A coupling is the size of eQVzz/h, for the isotope's tabulated quadrupole moment Q (Stone, IAEA, INDC(NDS)-0833, 2021). A site's number counts its element's sites in the structure's order.", "Spin–orbit coupling is left out, which can move the gradients at and beside Hg. In our tests it moved some heavy elements' by next to nothing, and Bi's in Bi₂Se₃ by over half.", "We haven't compared a gradient at Hg with measurement, so the known error doesn't cover it.", "The remaining notes are on the crystal's structure and ground state.", "r²SCAN+rVV10 puts Cu's and Ag's filled d levels too high, so such a compound's gap is typically 1 to 2 eV too narrow, and can close."], "caution": "The crystal's structure or ground state is in some doubt; see the notes after the results.", "values": {"sites": {"K": {"Vzz_1e21_V_per_m2": 0.63, "asymmetry": 0.06, "isotope": "39K", "quadrupole_coupling_size_MHz": 0.922, "highest_NQR_line_MHz": 0.461}, "Ag": {"Vzz_1e21_V_per_m2": 7.79, "asymmetry": 0.44}, "Hg": {"Vzz_1e21_V_per_m2": -45.9, "asymmetry": 0.1, "Vzz_axis": "towards a neighbouring Cl", "isotope": "201Hg", "quadrupole_coupling_size_MHz": 430, "highest_NQR_line_MHz": 215}, "Cl1": {"Vzz_1e21_V_per_m2": 20.7, "asymmetry": 0.05, "isotope": "35Cl", "quadrupole_coupling_size_MHz": 41.0, "highest_NQR_line_MHz": 20.5}, "Cl2": {"Vzz_1e21_V_per_m2": 18.3, "asymmetry": 0.24, "isotope": "35Cl", "quadrupole_coupling_size_MHz": 36.1, "highest_NQR_line_MHz": 18.2}, "Cl3": {"Vzz_1e21_V_per_m2": -2.19, "asymmetry": 0.56, "isotope": "35Cl", "quadrupole_coupling_size_MHz": 4.32, "highest_NQR_line_MHz": 2.27}}}, "structure": {"cell": {"a": 13.731, "b": 11.279, "c": 7.079, "beta": 103.98}, "sites": [["K", "4e", 0, 0.1811, 0.25], ["Ag", "4e", 0, 0.5376, 0.25], ["Hg", "8f", 0.2375, 0.3996, 0.1675], ["Cl", "8f", 0.1254, 0.0221, 0.6017], ["Cl", "8f", 0.1165, 0.2824, -0.0489], ["Cl", "8f", 0.1288, 0.3976, 0.4783]], "relaxed_in": "r²SCAN+rVV10", "starting_structure": "a calculated one from the Alexandria database"}, "ground_state": {"method": "r²SCAN+rVV10", "program": "dft", "energy_above_hull_meV_per_atom": 21, "magnetic_order": "none"}, "notes_on_the_results": {"notes": ["Among the atoms of Hg, Vzz lies along 2 different directions.", "The remaining notes are on the crystal's structure and ground state.", "The crystal's relaxation moved far from the starting structure."]}, "run_times": {"this_property": ["r²SCAN+rVV10 single point with electric field gradients (20 atoms, 90 k-points): 28 s on 4 vCPUs (Intel Xeon)."]}}